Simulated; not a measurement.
{"property": "capture of carriers at a defect's level", "host": "bulk 2H-WS₂", "formula": "WS2", "space_group": "P6_3/mmc", "defect": "C on a site of S", "symbol": "C_S", "level": "(-1/-2)", "series": ["Capture at the levels of C_S in bulk 2H-WS₂", "Capture at the (-1/-2) level of C_S in bulk 2H-WS₂, alone and with a neighbouring defect", "Capture at the (-1/-2) level of defects on a site of S in bulk 2H-WS₂", "Capture at the (-1/-2) level of C on an anion's site, in several hosts"], "method": "Every value is calculated by DFT, and not measured, in our plane-wave PAW DFT code. Each is under its method's name: the screened hybrid HSE06; DD-r²SCAN, which is r²SCAN with a share of 1/ε∞ = 0.092 of unscreened exact exchange; the middle-range hybrid HISS; or plain r²SCAN, whose gap is too narrow. The cell has 120 sites, on the measured lattice (Schutte et al., Journal of Solid State Chemistry, 1987, doi:10.1016/0022-4596(87)90057-0), with one mean-value k-point and smooth cutoffs centred on 390 eV (HSE06, DD-r²SCAN, HISS and r²SCAN). Each charge's start came from a search of many sites, shapes and spins in r²SCAN and HSE06, on an earlier build. HSE06 relaxed those starts. To find two states that a downhill path joins, one charge's structure is then given the other charge and relaxed. Each method relaxed both states at those spins, and followed each along the line through the minima, with closed shells kept unpolarised. Lower electronic states were searched for at both minima's structures, and not at the other points. The points take a looser SCF tolerance than the default, which moved a test's energy by under 0.2 meV. Where the carrier leaves its orbital on the defect, the difference of the two curves is extended as a straight line. Levels have Kumagai and Oba's correction (Phys. Rev. B 89, 195205), and count from that method's own band edges. Cross-sections follow Alkauskas, Yan and Van de Walle (Phys. Rev. B 90, 075202), on each method's anharmonic curves. All take HSE06's electron–phonon coupling with the bands within 26 meV of the edge, uncorrected for the cell's charge, and a point charge's Sommerfeld factor at HSE06's harmonic mean mass. That analysis is by our own code. There is no spin–orbit coupling, dispersion term, vibrational entropy or narrowing of the gap by vibrations.", "lab_check": {"result": "This kind missed most of the marks that were set before it was compared with measurements. Only its levels passed. The figures are HSE06's, mostly for Si, Ge and GaN, and no gate oxide or silicon nitride was checked.", "levels": "Passed in HSE06 and DD-r²SCAN, and missed in the other two. 55 of 57 were found, and missed by 0.13 eV on average (10% of the gap), and by up to 0.67. DD-r²SCAN's missed by 0.13, HISS's by 0.18 and r²SCAN's by 0.28. Differences within a host missed by 0.14 eV, which is 90% of their mean size, though those over 0.2 eV had the right sign in 93% of pairs. The only three in oxides (Ga₂O₃ and ZnO) were all about 0.4 eV too shallow (34 to 71% of their depth). HSE06's gaps of GaN and AlN are 8% too narrow, and the other hybrids' 5 to 16% too wide. Oxides' gaps may be further off.", "relaxation_energies": "Missed. 20 were too large by 0.17 eV on average (53% of the measured mean), as an offset and not a factor, and the other hybrids' were larger still. In GaN about 0.07 eV of that comes from how the measured ones are defined. Changes within a host were good to 28%, and those over 0.1 eV had the right sign in 96% of pairs. Ten phonon energies were 37% too low, largely as they leave out the ions beyond the cell.", "light": "Missed. All 16 energies were too low, by 0.45 eV on average (17%; DD-r²SCAN's missed by 12% and HISS's by 11%) and by up to 1.3 in ZnO, though changes over 0.2 eV within a host all had the right sign. Ten widths in GaN were within 11% on average, but their order was unreliable.", "cross_sections": "Missed badly. 30 of 44 got a value. The 16 that release under three times their relaxation energy were off by a median factor of 10, and by up to 10⁵. The other 14 were off by a median factor of about 6,000, and by up to 10¹⁰ or more, nearly all too low, as were all 7 at attractive centres.", "barriers": "Missed. The cross-sections' own had a value for only 11, which missed by 0.02 eV on average, or as much as their size. Of the 16 classical barriers on the curves, 8 were under 0.1 eV, and the rest were 0.12 to 2.3 eV. So a high barrier or a small cross-section here doesn't show that the real capture is slow."}, "known_error": "A random sample, of 69 levels of 25 defects, was repeated in HSE06 in a cell about twice as large, at one k-point. In gaps over 2 eV the levels moved by 0.3% of the gap on average, the relaxation energies by 1.5% of their mean and the barriers by 5% of theirs. In narrower gaps those were 1.3%, 7% and 27%, the last mostly in a few cases. Cross-sections typically moved under twofold, but at worst by over 10⁵ (in Ge). By the later, fuller set of those repeats, about one in nine distances between the minima, and one in seven Huang–Rhys factors, moved by 10% or more. Searching 26 crossings in all coordinates changed their barriers by about 20% of their mean, and lowered 5 by over 0.1 eV. In a small cell, VASP's HSE06 repeated 172 sums of the two relaxation energies to 0.3% of their mean in the wider gaps, and to 0.5% in the narrower. In one more it ended in another electronic state, and was 55% higher. A barrier that rests on an extended curve is rough. Searching 61 defects again, with three times the random moves, found a lower state at 7 of their 183 stable charges (4%).", "definitions": "Q is the mass-weighted distance along the straight line from the higher charge's minimum (x = 0) to the lower's (x = 1). A charge's relaxation energy is its energy at the other's structure above its own minimum. Its phonon energy is from the cell's curvature along Q about that minimum, and its Huang–Rhys factor counts the phonons in its relaxation. A barrier on the curves is the least classical energy at which the two states meet, with the carrier at its band's edge. Tunnelling or a crossing off the line can make a real activation energy far lower, and a repulsive centre's field adds to it. Marcus's is (released − λ)²/4λ, for the mean relaxation energy λ, where the two are within twofold. A capture is inverted if it releases more than the final charge's relaxation energy. Light's energies are vertical ones, between the level and that band's edge. They're given where they lie in the gap and both charges keep the carrier on the defect, and don't show that it glows. A width is at half height, for a Gaussian. It takes one vibration along the line for all those in the cell, and so is narrower than they would give wherever soft and stiff ones both take part. A cross-section is for direct capture by many phonons alone, into one final structure, and is the coefficient over √(3kT/m), with the density-of-states mass. It leaves out capture through excited or hydrogen-like states, other vibrations, Auger capture and light, so a real one can be far larger. The carrier is taken to be in its band, though many oxides trap holes by themselves. A host's atom between the sites, with an empty site beside it, has sometimes just swung aside by about 1 Å, with its bonds whole. A small v is a vacancy.", "notes_with_values_in_HSE06_unless_they_name_another_method": ["Some of these results are doubtful; see the notes after them."], "band_gap_eV": {"HSE06": 1.51, "DD-r²SCAN": 1.51, "HISS": 1.65, "r²SCAN": 1.09}, "distance_between_the_minima_u½Å": {"HSE06": 1.44, "DD-r²SCAN": 1.42, "HISS": 1.6, "r²SCAN": 1.31}, "longest_move_of_an_atom_Å": {"HSE06": 0.05, "DD-r²SCAN": 0.05, "HISS": 0.06, "r²SCAN": 0.05}, "states": [{"charge": -1, "net_spin_μB": 1, "structure_in_HSE06": "One C lies 0.55 Å from a 3-fold site of S, with 3 W at 2.05 Å.", "relaxation_energy_eV": {"HSE06": 0.11, "DD-r²SCAN": 0.11, "HISS": 0.14, "r²SCAN": 0.09}, "phonon_energy_meV": {"HSE06": 21, "DD-r²SCAN": 21, "HISS": 21, "r²SCAN": 21}, "Huang_Rhys_factor": {"HSE06": 5.3, "DD-r²SCAN": 5.1, "HISS": 6.6, "r²SCAN": 4.3}}, {"charge": -2, "net_spin_μB": 0, "structure_in_HSE06": "One C lies 0.50 Å from a 3-fold site of S, with 3 W at 2.02 to 2.03 Å.", "relaxation_energy_eV": {"HSE06": 0.13, "DD-r²SCAN": 0.12, "HISS": 0.16, "r²SCAN": 0.1}, "phonon_energy_meV": {"HSE06": 23, "DD-r²SCAN": 23, "HISS": 24, "r²SCAN": 23}, "Huang_Rhys_factor": {"HSE06": 5.6, "DD-r²SCAN": 5.4, "HISS": 7.0, "r²SCAN": 4.5}}], "agreement_between_methods": {"the_level_lies": {"in the gap's upper half": "HSE06, DD-r²SCAN and HISS", "outside the gap": "r²SCAN"}, "the_lower_barrier_on_the_curves_is": {"the electron's": "HSE06, DD-r²SCAN, HISS and r²SCAN"}, "the_electron's_capture_is": {"not inverted": "HSE06, DD-r²SCAN, HISS and r²SCAN"}, "the_hole's_capture_is": {"inverted": "HSE06, DD-r²SCAN, HISS and r²SCAN"}, "range_of_λ_among_the_hybrids_as_percent_of_its_mean": 29}, "atoms_in_HSE06": {"orbital_that_takes_the_carrier": "By Löwdin's projections at x = 0.5 and one k-point, which can make like atoms differ, it has 36% on C1 (mostly p) and 5% on S1 (mostly p), and 9% on the half of the atoms that is furthest from the defect.", "bonds_and_near_distances_that_change_most_Å_from_-1_to_-2": ["W1–C1 2.047 → 2.024", "W3–C1 2.048 → 2.025", "W2–C1 2.047 → 2.026", "S2–W1 2.405 → 2.416", "W1–S4 2.405 → 2.416", "W2–S3 2.405 → 2.416"], "columns": "atom | place at x = 0, in Å from the defect's middle | move to x = 1, in Å | moments at x = 0 and 1, in μB | Bader charges likewise", "nearest_atoms": ["C1 | 0.00 0.00 0.00 | 0.00 0.00 0.05 | 0.47 0.00 | -1.08 -1.19", "W1 | -1.53 0.88 -1.04 | 0.04 -0.02 0.02 | 0.00 0.00 | 1.54 1.54", "W2 | 0.00 -1.76 -1.04 | 0.00 0.05 0.02 | 0.00 0.00 | 1.54 1.54", "W3 | 1.53 0.88 -1.04 | -0.04 -0.02 0.02 | 0.00 0.00 | 1.54 1.54", "S1 | 0.00 0.00 -2.69 | 0.00 0.00 -0.04 | 0.05 0.00 | -0.72 -0.75", "S2 | -3.16 -0.01 -2.57 | 0.02 0.01 0.01 | 0.01 0.00 | -0.76 -0.77", "S3 | 1.58 -2.73 -2.57 | -0.01 0.01 0.01 | 0.01 0.00 | -0.76 -0.77", "S4 | -1.58 2.74 -2.57 | 0.00 -0.02 0.01 | 0.01 0.00 | -0.76 -0.77"]}, "curves_in_HSE06": {"columns": "x | Q in u½Å | the cell's energy in eV above its own minimum, of C_S(-1) | of C_S(-2). Brackets mark a point that the curve leaves out, as one charge's electrons are changing their state there or before it, and a dash one that wasn't obtained.", "points": ["-5.01 | -7.21 | 2.571 | –", "-3.64 | -5.23 | 1.391 | (2.302)", "-2.36 | -3.40 | 0.596 | 1.327", "-1.13 | -1.63 | 0.138 | 0.563", "0.00 | 0.00 | 0.000 | 0.128", "0.25 | 0.36 | 0.007 | 0.073", "0.50 | 0.72 | 0.027 | 0.033", "0.75 | 1.08 | 0.062 | 0.008", "1.00 | 1.44 | 0.110 | 0.000", "2.04 | 2.93 | 0.464 | 0.145", "3.10 | 4.45 | 1.099 | 0.610", "4.15 | 5.96 | 2.028 | 1.411", "5.22 | 7.51 | 3.330 | 2.615"]}, "host_crystal": {"primitive_cell_Å": ["3.1530 0.0000 0.0000", "-1.5765 2.7306 0.0000", "0.0000 0.0000 12.3230"], "supercell_matrix": [[0, -4, 0], [1, 0, 1], [-5, -3, 0]], "nearest_image_Å": 12.6, "means_over_directions_in_r²SCAN": {"optical_permittivity": 10.84, "static_permittivity": 10.9}, "masses_of_one_band_and_valley_in_HSE06": {"electron": {"density_of_states": 0.49, "harmonic_mean": 0.48}, "hole": {"density_of_states": 0.6, "harmonic_mean": 0.59}}}, "notes_on_the_results": {"notes_with_values_in_HSE06_unless_they_name_another_method": ["In r²SCAN the level lies outside the gap, so one of the two charges would give up its carrier to a band."]}, "run_times": ["HSE06 relaxation and search for lower electronic states in our DFT code, 3 runs (120 atoms): 23 to 30 s each on one H100.", "HSE06 in our DFT code: both charges' relaxations, the points of both curves, and the searches for lower electronic states (120 atoms): 197 s on one H100.", "HSE06 relaxation of the perfect supercell, and band edges in the primitive cell, in our DFT code (120 atoms): 14 s on one H100.", "HSE06 electron–phonon couplings with the band edges in our DFT code (120 atoms): 130 s on one H100.", "DD-r²SCAN in our DFT code: both charges' relaxations, the points of both curves, and the searches for lower electronic states (120 atoms): 201 s on one H100.", "DD-r²SCAN relaxation of the perfect supercell, and band edges in the primitive cell, in our DFT code (120 atoms): 14 s on one H100.", "HISS in our DFT code: both charges' relaxations, the points of both curves, and the searches for lower electronic states (120 atoms): 190 s on one H100.", "HISS relaxation of the perfect supercell, and band edges in the primitive cell, in our DFT code (120 atoms): 60 s on one H100.", "r²SCAN in our DFT code: both charges' relaxations, the points of both curves, and the searches for lower electronic states (120 atoms): 601 s on 32 vCPUs (AMD EPYC 9755).", "r²SCAN relaxation of the perfect supercell, and band edges in the primitive cell, in our DFT code (120 atoms): 17 s on 32 vCPUs (AMD EPYC 9755)."]}